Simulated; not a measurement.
{"formula": "C12H11NO3S2", "space_group": "P-1", "property": "effective masses", "method": {"name": "r²SCAN+rVV10 without spin–orbit coupling or phonons, as the bare bands' conductivity masses, averaged over each edge's carriers at 300 K", "program": "The DFT code and BoltzTraP2 26.3.1"}, "notes": ["A carrier's mass is the harmonic mean over directions.", "The distance to the next band is the least at one k-point, among the states within 0.1 eV of the edge.", "Coordinates of k are in the reciprocal axes of the conventional cell."], "caution": "Some of these results are doubtful; see the notes after them.", "structure": {"cell": {"a": 6.883, "b": 9.501, "c": 9.9, "alpha": 113.36, "beta": 100.55, "gamma": 99.7}, "sites": [["C", "2i", 0.0212, 0.2772, 0.2581], ["C", "2i", 0.2036, 0.9524, 0.3639], ["C", "2i", 0.2055, 0.6759, 0.9291], ["C", "2i", 0.21, 0.245, 0.779], ["C", "2i", 0.2205, 0.1907, 0.901], ["C", "2i", 0.3499, 0.832, 0.8108], ["C", "2i", 0.3841, 0.3317, 0.769], ["C", "2i", 0.396, 0.6959, 0.0184], ["C", "2i", 0.4128, 0.6237, 0.1239], ["C", "2i", 0.4294, 0.2152, -0.0038], ["C", "2i", 0.4541, 0.6593, 0.4657], ["C", "2i", 0.4518, 0.1518, 0.0985], ["H", "2i", 0.0289, 0.3311, 0.3795], ["H", "2i", 0.0477, 0.1601, 0.2272], ["H", "2i", 0.0674, 0.6074, 0.9352], ["H", "2i", 0.1332, 0.3499, 0.2313], ["H", "2i", 0.1328, 0.0489, 0.3738], ["H", "2i", 0.2774, 0.9239, 0.2718], ["H", "2i", 0.2979, 0.5899, 0.4], ["H", "2i", 0.3144, 0.9872, 0.4733], ["H", "2i", 0.3194, 0.0831, 0.1108], ["H", "2i", 0.4951, 0.6475, 0.5716], ["H", "2i", 0.4693, 0.7844, 0.4958], ["O", "2i", 0.0673, 0.1283, 0.9232], ["O", "2i", 0.2649, 0.5301, 0.124], ["O", "2i", 0.3164, 0.8909, 0.7212], ["N", "2i", 0.1828, 0.7415, 0.8318], ["S", "2i", 0.0196, 0.7825, 0.3469], ["S", "2i", 0.3598, 0.4078, 0.6345]], "relaxed_in": "r²SCAN+rVV10", "starting_structure": "a measured one from the Crystallography Open Database"}, "values": {"electron_mass_mₑ": 1.7, "electron_masses_by_direction_mₑ": {"at 5° from b": 0.72, "at 15° from a": 3.2, "at 7° from the normal to the ab plane": 20}, "electron_density_of_states_mass_mₑ": 2.6, "effective_density_of_conduction_states_at_300_K_per_cm3": 1e+20, "conduction_bottom_at": "Γ", "distance_to_the_next_conduction_band_eV": 0.47, "hole_mass_mₑ": 4.4, "hole_masses_by_direction_mₑ": {"at 5° from the normal to the bc plane": 2.5, "at 3° from c": 5.4, "at 20° from the normal to the ac plane": 9.0}, "hole_density_of_states_mass_mₑ": 5.7, "effective_density_of_valence_states_at_300_K_per_cm3": 3.4e+20, "valence_top_at": "near k = (0.05, 0.29, −0.29)", "distance_to_the_next_valence_band_eV": 0.03}, "ground_state": {"method": "r²SCAN+rVV10", "program": "dft", "energy_above_hull_meV_per_atom": 232, "magnetic_order": "none"}, "notes_on_the_results": {"notes": ["The remaining notes are on the crystal's structure and ground state.", "Its volume ends 5% smaller than in the measured structure from which it began. The calculation leaves out thermal and zero-point expansion.", "In our tests on crystals of molecules, so narrow a gap in r²SCAN+rVV10 was typically 25 to 40% narrower than HSE06's, which may itself be too narrow."], "on_the_method": {"known_error": "We have no test on crystals of molecules or on bands as narrow as its holes', whose masses depend strongly on the functional, and whose real carriers often hop as small polarons."}}, "run_times": {"this_property": ["r²SCAN+rVV10 single point with band energies, 6 runs (58 atoms, 36 k-points): from 22 s (bands at 1 k-point) to 92 s (bands at 263 k-points) on 16 vCPUs (Intel Xeon), summing to 6.0 min.", "BoltzTraP2, band interpolation and Boltzmann transport (58 atoms, 5 bands, 564 irreducible k-points): 3 s on 4 vCPUs (AMD EPYC).", "Together these used 96 vCPU-minutes."]}}